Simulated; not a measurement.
{"formula": "Ni6AlSn", "space_group": "P4/mmm", "property": "magnetic moments under pressure", "method": {"name": "r²SCAN, from cells of slightly less and more volume with the shape and atoms relaxed, at 0 K", "program": "dft", "known_error": "In our tests of r²SCAN on three strongly magnetic metals, the net moment's fall with pressure was within 12% of the measured one in two of them, but three times too small in YFe₂, and in 29 crystals whose d ln m/d ln V was 1 or more, another meta-GGA found no magnetic order in half, and typically differed by a factor of two in the rest."}, "notes": ["The values leave out spin–orbit coupling.", "The remaining notes are on the crystal's structure and ground state.", "r²SCAN can give a metal moments that are too large, or that the real one lacks, and can choose the wrong order."], "caution": "The crystal's structure or ground state is in some doubt; see the notes after the results.", "structure": {"cell": {"a": 3.622, "c": 7.177}, "sites": [["Ni", "1a", 0, 0, 0], ["Ni", "1b", 0, 0, 0.5], ["Ni", "4i", 0, 0.5, 0.2362], ["Al", "1c", 0.5, 0.5, 0], ["Sn", "1d", 0.5, 0.5, 0.5]], "relaxed_in": "r²SCAN", "starting_structure": "a calculated one, made by putting other elements into a structure from the Materials Project or the Crystallography Open Database and relaxing it with the learned potential PET-OMat"}, "values": {"log_moment_slope_with_log_volume": 1.6, "hydrostatic_bulk_modulus_GPa": 192}, "ground_state": {"method": "r²SCAN", "program": "dft", "energy_above_hull_meV_per_atom": 12, "magnetic_order": "antiferromagnetic", "kind_of_order_is_decided_in_this_method": false}, "notes_on_the_results": {"notes": ["With 2% less and more volume (steps of 0.02 in ln V), and the shape and atoms relaxed, in the same magnetic order, the pressure changes by +4.02 and −3.66 GPa, which is a bulk modulus of 192 GPa. Each 1% of volume changes a by 0.33% and c by 0.34%.", "The integral of the spin density's size, which is 0.26 μB per atom, changes by −3.20% when squeezed and by +3.21% when stretched, so d ln m/d ln V is 1.60.", "The remaining notes are on the crystal's structure and ground state.", "The magnetic order is undecided, since the lowest states are too close to rank with confidence."]}, "run_times": {"this_property": ["r²SCAN relaxation in a fixed cell, 5 runs (16 atoms, 484 k-points, spin-polarised): from 25 s (1 step) to 40 s (3 steps) on 16 vCPUs (AMD EPYC), summing to 2.7 min."]}}